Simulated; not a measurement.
{"fragment": "Br", "formula": "Br", "covered_by": "Si*, 25 in the cell, or 18.4 a nm²", "face": "C54-TiSi₂(111)", "about": "Part of a network of reactions for the thermal atomic layer deposition of TiSi2 on itself. The slab was cut from the crystal at rev-vdW-DF2's lattice (a = 4.805, b = 8.267, c = 8.541 Å), and is 6.9 Å thick, with its lowest 42% of atoms held and Si outermost. In rev-vdW-DF2 it had the lowest surface energy of 26 endings of 9 low-index faces that aren't polar, each in its smallest cell, at chemical potentials midway between those of the film's equilibria with its two neighbouring solids. In rev-vdW-DF2's tests of this slab with Cl, CO and an adatom, a finer k-mesh than the energies' moved an energy of adsorption by up to 0.01 eV (1.1%), a wider cell (where the site was the same) by 0.006 eV (0.5%), and more held layers by 0.04 eV (3.5%), where the percentages are of those energies' mean size. The film is taken to be this form of the crystal, though it may grow in another, or be amorphous.", "method": "Plane-wave PAW DFT in our DFT code. rev-vdW-DF2 made the structures and vibrations, from starts that learned potentials proposed, and r²SCAN+rVV10, optB88-vdW and RPBE are single points on those structures. optB88-vdW is close kin to rev-vdW-DF2, so their agreement shows little. RPBE has no dispersion, so it binds large fragments too weakly, to the slab and to each other. A star marks what is adsorbed. Energies are electronic, with no zero-point energy unless they say so. PET-MAD ran with D3 dispersion. The slab is Ti24Si48, with its lowest 30 atoms held, in a cell of 1.36 nm² by 25 Å, with a dipole correction. Its k-mesh is 2×2 shifted for structures and 3×3 for energies, which are extrapolated from a Gaussian smearing of 0.2 eV. Each energy had a search for lower electronic states. rev-vdW-DF2's also tested for a magnet, and the other methods have spin only where it found one. In a bond or a structure the slab's atoms are marked (s) and the layer's (l), and z is from the slab's highest atom under the layer alone. Atoms count as bonded within 1.22 times the sum of their covalent radii plus 0.1 Å, and hollows of different stacking aren't told apart. Wavenumbers are with the slab held still, so by the reduced mass the stretch of a bond to one of its atoms is too low, by up to about half where that atom is much the lighter. The layer is held still too, so the stretch of a heavy atom's bond to one of its light atoms can be several times too low. The layer serves as the surface. Its atoms stay near their places in the lowest arrangement found in which all touch the slab, and none of the slab's moves by over about 1.8 Å. Each energy is taken against that layer alone. Whatever the equation names is added to the whole layer. Whether such a layer would form, or last at a process's temperature, isn't tested here.", "the_layer_alone_in_rev-vdW-DF2": {"copies_by_their_bonds": {"Si to 1 Si": 7, "Si to 2 Si and 1 Ti": 4, "no bond to the slab": 4, "Si to 4 Si and 2 Ti": 3, "Si to 1 Si and 1 Ti": 2, "Si to 3 Si and 1 Ti": 2, "Si to 2 Si and 2 Ti": 2, "Si to 3 Si and 2 Ti": 1}, "contacts_of_bonding_length_between_copies": {"Si–Si": 42}, "it_rebuilds_the_face": "It moves atoms of the slab by up to about 1.3 Å."}, "known_errors": ["Against 9 binding energies of H, O and small molecules on Ru, Rh and Ir, derived from measurements, the mean absolute error was 0.33 eV (29% of the mean size) in rev-vdW-DF2, 0.49 (43%) in r²SCAN+rVV10, 0.33 (29%) in optB88-vdW and 0.29 (25%) in RPBE. In rev-vdW-DF2, all of them were too strong. RPBE's error is mostly that of NH₃ and two alkanes, which it binds too weakly or not at all. In rev-vdW-DF2, 7 differences between them of over 0.2 eV (0.61 on average) were 25% off, and 100% had the right sign. So rev-vdW-DF2 missed our pass mark (0.2 eV and 25%, with differences under 50% off and 85% right in sign). Trends between faces are barely tested. No measured case had a halogen, a precursor or a large ligand, or was on Mo or a compound.", "That check is of clean faces. Among spectators only two values were checked, water's binding among O on Ru and CO's barrier to burning among O on Rh (with 0.44 of a layer, against the measured 0.5), and the mean absolute error was 0.18 eV (20% of the mean size) in rev-vdW-DF2, 0.33 (37%) in r²SCAN+rVV10, 0.18 (21%) in optB88-vdW and 0.27 (30%) in RPBE. These are too few for a pass.", "A lower arrangement may exist. A fragment that is no step's reactant has seldom had such a start.", "Of 161 random states and tops on covered faces, a search twice as long from another seed found one lower by over 0.1 eV for 29 (18%), by 1.12 eV at most, and only a higher one for 25. It found one for 1 of the 2 that had none.", "In 14 random cases with no spin in the narrower cells, VASP's r²SCAN+rVV10 gave the saddles' heights over their two ends within 0.008 eV of this program's on average (1.0% of their mean size), and 0.04 eV at worst."], "search": "The learned potential PET-MAD relaxed 32 starts. Another learned potential relaxed the lowest again, with more starts. DFT relaxed 4 of the proposed structures.", "reaction": "Br(g) → Br*", "its_energy_eV": {"covered": {"r²SCAN+rVV10": -3.6, "optB88-vdW": -3.83, "RPBE": -3.02, "signs": "agree"}, "clean": {"rev-vdW-DF2": -2.87, "r²SCAN+rVV10": -2.9, "optB88-vdW": -2.84, "RPBE": -2.41}}, "rise_from_the_clean_face_eV": {"r²SCAN+rVV10": -0.7, "optB88-vdW": -0.98, "RPBE": -0.61, "signs": "agree"}, "in_rev-vdW-DF2": {"bonded": "Br to 1 Si", "bonded_on_the_clean_face": "Br to 1 Si and 1 Ti", "bonds_to_the_slab_Å": {"Br1–Si(l)": [2.27]}, "bader_charge_e": -0.64, "work_function_eV": {"the_layer_alone": 4.62, "with_it": 4.89}, "structure_Å": "Br1 0.00 0.00 4.80; Si(l) 0.91 0.59 2.81"}, "doubts": ["Some of these results are doubtful; see the notes after them."], "notes_on_the_results": {"doubts": ["Br* moves distant atoms of the slab or the layer by up to 1.32 Å, so its energy may include a change of the face itself.", "In rev-vdW-DF2 3 of 4 starts of Br* didn't stay as they were. The lowest of those moved an atom of the surface by 1.6 Å, 0.44 eV below the given state, which may be short-lived.", "The layer itself may not last. In rev-vdW-DF2 a structure of it in which a copy rose out of contact with the slab lay 0.59 eV lower, and was set aside."]}, "run_times": ["a search for a fragment's layers with the learned potential PET-MAD (102 atoms): 2,171 s on 16 vCPUs (AMD EPYC).", "anneals by molecular dynamics, and relaxations with a learned potential, and not DFT (97 atoms): 105 s on one shared H100.", "relaxations with a learned potential, and not DFT, 2 runs (97 to 98 atoms): 3 to 9 s each on one shared H100.", "rev-vdW-DF2 relaxation of a slab in our DFT code, 9 runs (97 to 98 atoms): 86 to 331 s each on 16 vCPUs (AMD EPYC, Intel Xeon).", "rev-vdW-DF2 single point on a slab in our DFT code, with a search for lower electronic states, 4 runs (97 to 98 atoms): 18 to 316 s each on 16 vCPUs (AMD EPYC).", "a search for a fragment's poses with the learned potential PET-MAD (98 atoms): 213 s on 16 vCPUs (Intel Xeon).", "r²SCAN+rVV10 single point on a slab in our DFT code, with a search for lower electronic states, 2 runs (97 to 98 atoms): 107 to 391 s each on 16 vCPUs (AMD EPYC, Intel Xeon).", "optB88-vdW single point on a slab in our DFT code, with a search for lower electronic states, 2 runs (97 to 98 atoms): 48 to 59 s each on 16 vCPUs (AMD EPYC, Intel Xeon).", "RPBE single point on a slab in our DFT code, with a search for lower electronic states, 2 runs (97 to 98 atoms): 37 to 63 s each on 16 vCPUs (AMD EPYC, Intel Xeon).", "rev-vdW-DF2 force constants of an adsorbate by finite differences in our DFT code (98 atoms): 94 s on 16 vCPUs (AMD EPYC)."]}